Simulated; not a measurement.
{"material": "amorphous Ga₅₁In₃₀Al₁₁Sn₈ oxide", "family": "amorphous oxide semiconductors", "design": {"base": "Ga", "second": "Sn", "second_percent": 8, "third": "Al", "third_percent": 11, "fourth": "In", "fourth_percent": 30}, "nominal_atomic_percent": {"Al": 4.33, "Ga": 20.08, "In": 11.81, "O": 60.63, "Sn": 3.15}, "method": "One cell of this glass, which learned potentials quenched from the melt and DFT then relaxed. One cell's values scatter about the glass's. Springs kept the hot anions from pairing. So fast a quench leaves more disorder than a real glass has, and the composition may really crystallise or unmix. VASP then calculated the cells in r²SCAN+rVV10 at one k-point, without spin. A cell counts as relaxed if no force is over 0.15 eV/Å. A learned potential proposes how the ions follow a strain or a field, and directions in which it slides are pinned. That can leave one cell's modulus a fifth too high. The moduli are Voigt's averages, an upper bound. Neighbours are counted within 1.32 times the cation's usual distance to its three nearest anions, and their means are over the cations. The mean bond length averages each kind of bond's median. The formation energy is from the elements' crystals and molecules, whose runs had their own cutoff and k-meshes, with no correction. The electrons' responses are plain r²SCAN's. The spectrum is of independent electrons on a finer mesh, with the empty bands raised by HSE06's shift. Tauc's line is fitted where α is 30,000 to 200,000 per cm, and no gap is given where it ends well below the cells' lowest transitions. The index is at 633 nm, from ε∞ in a finite field, with that spectrum's dispersion.", "check_against_measurements": {"summary": "Against measurements on dense films and bulk glasses of oxides and oxynitrides, this method's mean error, and its root-mean-square error in a change, were: density 1% low and 5% (45 cases); Young's modulus 18% low and 21% (29 cases); index 1% high and 3% (34 cases); dielectric constant κ 3% low and 37% (76 cases); Tauc gap 13% low and 23% (31 cases, and 1 with no value). Over amorphous materials of all sorts, they were 1% high and 2% for 50 bond lengths, and 1% high and 13% for 53 coordination numbers. No formation energy or thermal conductivity was compared.", "properties": {"density": {"bar": "met", "least_change_taken_as_resolved": "12%"}, "Young's modulus": {"bar": "missed, with an error in a change of 21% (23% among films), against a bar of 11% and 64% for predicting no change", "least_change_taken_as_resolved": "26%"}, "refractive index": {"bar": "missed, with an error in a change of 4.1% among films, against a bar of 3.5% and 19% for predicting no change", "least_change_taken_as_resolved": "7%"}, "dielectric constant κ": {"bar": "missed, with an error in a change of 37% (45% among films), against a bar of 15% and 90% for predicting no change", "least_change_taken_as_resolved": "57%"}, "mean bond length": {"bar": "missed, with an error in a change of 2.7% among films, against a bar of 2% and 22% for predicting no change", "least_change_taken_as_resolved": "4%"}, "mean coordination number": {"bar": "missed, with an error in a change of 13% (15% among films), against a bar of 10% and 69% for predicting no change", "least_change_taken_as_resolved": "17%"}}}, "atoms_in_the_cell": {"Al": 5, "Ga": 20, "In": 11, "O": 60, "Sn": 3}, "density_g_per_cm3": 5.827, "youngs_modulus_gpa": 139.634, "mean_coordination": 5.051, "mean_bond_length_angstrom": 1.987, "formation_energy_ev_per_atom": -2.091, "static_dielectric_constant": 12.757, "refractive_index": 1.971, "bulk_modulus_gpa": 136.048, "shear_modulus_gpa": 52.536, "electronic_dielectric_constant": 3.741, "hse06_gap_between_levels_at_gamma_ev": 3.13, "failures": [], "structure_from_the_learned_potential": {"cubic_cell_side_angstrom": 10.551, "positions_angstrom": {"Al": [[6.948, 10.421, 10.222], [0.412, 0.365, 8.101], [5.315, 1.028, 2.22], [1.288, 8.404, 6.971], [0.381, 7.44, 4.106]], "Ga": [[1.272, 2.543, 3.437], [4.582, 3.484, 0.155], [7.432, 3.56, 1.403], [8.429, 7.492, 6.273], [3.826, 3.995, 5.094], [3.671, 7.176, 5.017], [1.263, 5.702, 6.231], [9.263, 8.342, 9.337], [6.534, 5.375, 6.05], [2.924, 5.387, 2.642], [8.962, 2.045, 9.364], [0.25, 3.354, 0.904], [5.08, 2.869, 7.533], [5.34, 9.828, 4.983], [1.747, 8.895, 10.07], [2.167, 1.037, 5.919], [2.249, 3.281, 8.231], [2.417, 5.713, 10.303], [7.371, 9.407, 2.429], [0.139, 6.766, 1.398]], "In": [[10.175, 10.367, 1.091], [9.742, 2.914, 6.449], [4.846, 8.268, 0.446], [9.941, 10.332, 4.674], [6.412, 6.724, 3.18], [9.136, 5.047, 3.687], [2.458, 1.292, 0.223], [4.214, 6.359, 7.815], [10.09, 5.349, 8.677], [7.002, 5.591, 9.199], [7.558, 0.181, 7.191]], "O": [[4.061, 2.682, 9.09], [8.781, 6.557, 9.774], [3.06, 8.203, 7.623], [9.622, 7.015, 2.816], [5.253, 6.856, 6.064], [1.743, 10.0, 1.098], [9.739, 8.284, 5.298], [10.456, 0.909, 9.829], [5.662, 4.036, 4.927], [3.528, 4.856, 0.945], [0.527, 9.154, 8.583], [5.513, 9.658, 9.533], [0.405, 1.908, 5.001], [2.767, 5.118, 8.64], [0.82, 9.171, 3.497], [8.355, 3.561, 5.048], [0.907, 1.745, 1.764], [8.1, 0.675, 5.175], [5.407, 0.876, 4.032], [9.443, 1.128, 7.527], [6.59, 2.457, 2.599], [5.89, 9.526, 6.745], [7.323, 1.188, 9.171], [1.649, 6.693, 2.583], [0.94, 10.118, 6.364], [7.573, 5.115, 2.322], [4.206, 2.02, 1.215], [4.334, 6.296, 3.437], [3.812, 8.925, 4.422], [7.63, 6.333, 4.826], [8.442, 9.548, 10.457], [2.885, 7.512, 10.526], [6.603, 7.918, 1.487], [8.989, 2.959, 0.53], [5.699, 4.638, 7.661], [3.446, 2.968, 6.553], [8.412, 8.764, 7.689], [6.366, 1.954, 6.662], [0.557, 6.821, 7.574], [7.958, 5.966, 7.252], [1.564, 1.64, 7.659], [8.926, 3.642, 8.409], [3.803, 0.336, 6.382], [6.61, 0.197, 1.341], [8.992, 10.211, 2.721], [0.097, 8.211, 0.263], [0.162, 3.989, 2.653], [0.096, 5.741, 4.871], [5.339, 6.779, 9.517], [2.852, 10.312, 9.36], [0.749, 4.163, 7.224], [4.264, 9.954, 1.898], [6.326, 4.009, 10.528], [1.773, 7.562, 5.397], [2.748, 3.804, 3.616], [2.496, 1.045, 3.984], [1.588, 3.101, 10.099], [3.084, 5.514, 5.876], [6.616, 8.819, 4.0], [0.589, 5.405, 0.15]], "Sn": [[4.241, 9.815, 7.949], [2.619, 9.819, 3.03], [6.832, 2.253, 4.66]]}}, "structure_relaxed_by_dft": {"cubic_cell_side_angstrom": 10.54, "positions_angstrom": {"Al": [[6.939, 10.415, 10.216], [0.413, 0.36, 8.086], [5.303, 1.013, 2.219], [1.281, 8.401, 6.958], [0.381, 7.45, 4.105]], "Ga": [[1.266, 2.542, 3.426], [4.573, 3.473, 0.168], [7.429, 3.553, 1.405], [8.411, 7.489, 6.26], [3.823, 3.985, 5.085], [3.667, 7.166, 5.011], [1.261, 5.698, 6.228], [9.248, 8.332, 9.34], [6.547, 5.345, 6.042], [2.905, 5.388, 2.64], [8.954, 2.035, 9.357], [0.256, 3.38, 0.894], [5.066, 2.842, 7.529], [5.348, 9.805, 4.974], [1.751, 8.884, 10.053], [2.177, 1.056, 5.916], [2.243, 3.284, 8.217], [2.407, 5.698, 10.288], [7.392, 9.382, 2.406], [0.127, 6.772, 1.405]], "In": [[10.181, 10.373, 1.104], [9.717, 2.914, 6.446], [4.847, 8.246, 0.446], [9.94, 10.338, 4.671], [6.402, 6.722, 3.186], [9.12, 5.053, 3.686], [2.453, 1.294, 0.197], [4.226, 6.357, 7.804], [10.063, 5.352, 8.66], [7.0, 5.554, 9.192], [7.551, 0.175, 7.186]], "O": [[4.048, 2.662, 9.089], [8.762, 6.546, 9.787], [3.06, 8.193, 7.605], [9.592, 7.033, 2.826], [5.263, 6.842, 6.046], [1.755, 9.992, 1.098], [9.739, 8.295, 5.304], [10.463, 0.903, 9.816], [5.658, 4.022, 4.908], [3.527, 4.851, 0.95], [0.523, 9.145, 8.562], [5.513, 9.642, 9.524], [0.409, 1.928, 5.004], [2.777, 5.116, 8.62], [0.821, 9.175, 3.492], [8.324, 3.577, 5.057], [0.898, 1.752, 1.75], [8.1, 0.691, 5.171], [5.4, 0.869, 4.026], [9.43, 1.126, 7.524], [6.582, 2.444, 2.597], [5.898, 9.491, 6.738], [7.299, 1.193, 9.162], [1.639, 6.717, 2.597], [0.952, 10.115, 6.353], [7.551, 5.113, 2.324], [4.187, 2.006, 1.226], [4.328, 6.287, 3.428], [3.804, 8.918, 4.422], [7.633, 6.332, 4.824], [8.438, 9.557, 10.463], [2.883, 7.494, 10.516], [6.607, 7.893, 1.478], [8.986, 2.948, 0.536], [5.688, 4.618, 7.65], [3.423, 2.947, 6.539], [8.394, 8.756, 7.688], [6.353, 1.931, 6.648], [0.551, 6.823, 7.57], [7.971, 5.95, 7.258], [1.559, 1.636, 7.661], [8.895, 3.643, 8.406], [3.819, 0.345, 6.378], [6.601, 0.197, 1.342], [8.989, 10.234, 2.726], [0.096, 8.213, 0.264], [0.161, 4.005, 2.655], [0.088, 5.745, 4.868], [5.349, 6.765, 9.509], [2.857, 10.298, 9.338], [0.739, 4.157, 7.223], [4.274, 9.925, 1.897], [6.324, 3.985, 10.507], [1.769, 7.556, 5.389], [2.733, 3.802, 3.611], [2.495, 1.046, 3.974], [1.594, 3.117, 10.083], [3.087, 5.502, 5.88], [6.627, 8.801, 3.99], [0.576, 5.398, 0.158]], "Sn": [[4.248, 9.801, 7.935], [2.625, 9.812, 3.023], [6.823, 2.246, 4.648]]}}, "run_times": ["melt and quench on the learned potential PET-MAD-S 1.6 (with VASP's single points, to correct its pressure), 6 runs (99 to 102 atoms): 2,044 to 3,855 s each on 16 vCPUs (AMD EPYC, Intel Xeon).", "r²SCAN+rVV10 relaxation in VASP, 6 runs (99 to 102 atoms): 1,061 to 5,676 s each on 16 vCPUs (AMD EPYC, Intel Xeon).", "r²SCAN response to a field in VASP, 4 runs (99 atoms): 1,681 to 3,403 s each on 16 vCPUs (AMD EPYC, Intel Xeon).", "r²SCAN+rVV10 force constants in VASP, 4 runs (99 atoms): 1,779 to 2,242 s each on 16 vCPUs (AMD EPYC).", "r²SCAN+rVV10 elastic constants in VASP, 6 runs (99 to 102 atoms): 1,831 to 3,496 s each on 16 vCPUs (AMD EPYC, Intel Xeon).", "HSE06 levels in VASP, 4 runs (99 atoms): 189 to 311 s each on 16 vCPUs (Intel Xeon).", "r²SCAN optical spectrum in VASP, 4 runs (99 atoms): 1,258 to 2,095 s each on 16 vCPUs (AMD EPYC, Intel Xeon)."]}